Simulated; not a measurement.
{"conductor": "Ir (fcc)", "boundary": "Σ75 (7-51)[11-2] symmetric tilt boundary", "disorientation_deg": 23.1, "series": ["The resistance of grain boundaries in Ir (fcc): symmetric tilt about [11-2]", "The resistance of the Σ75 (7-51)[11-2] symmetric tilt boundary in cubic conductors"], "method": "Landauer transmission at zero bias between two semi-infinite perfect crystals, from plane-wave PAW DFT in our DFT code, in r²SCAN, PBEsol, LAK (the meta-GGA of Lebeda, Aschebrock and Kümmel) and PBEsol+SOC (with spin–orbit coupling), all on one structure. The junction's potential comes from a slab of 110 atoms, with about 15 Å or more of each crystal, k-points that span 38 Å or more, a Gaussian smearing of 0.1 eV and no search for lower electronic states. The program then solved that slab again with Fermi–Dirac occupations at 300 K, on k-points that it chose for an error of 1% in the resistance (164 inequivalent ones in r²SCAN, where the table of runs counts the first run's). Each crystal's potential comes from a bulk run of its own. The plane waves fade out smoothly around 570 eV in r²SCAN, 330 eV in PBEsol, 570 eV in LAK and 330 eV in PBEsol+SOC. The conductance per area, G, is averaged over the electrons' energies at 300 K, with the atoms at rest, and is summed over 551 inequivalent k-points in r²SCAN, which the program refined. With G₁ and G₂ the perfect crystals' ballistic conductances, the specific resistance is 1/G − (1/G₁ + 1/G₂)/2, a formula that takes the arriving electrons' directions to be randomised. 1 fΩ m² is 10⁻¹⁵ Ω m².", "structure_found_by": "The clean boundary is flat, ordered and at 0 K. 1,181 trials on interatomic potentials, ranked by the learned potential PET-MAD, proposed its forms. r²SCAN relaxed the best in a periodic bicrystal, whose boundaries are about 12 Å apart, and this is the lowest that ended soundly, or the simplest that ties with it. It was then set between two perfect crystals at r²SCAN's lattice, which were held at the offset of that bicrystal's grains, and r²SCAN relaxed the 19 Å between them again, in a slab with about 7 Å or more of each.", "tests": "On 15 ordered grain boundaries in 11 conductors, 25 Å of each crystal in the slab changed the resistance by at most 0.5%. Relaxing a region about 10 Å thicker around each of those boundaries changed its resistance by at most 2%. As a second code, SIESTA with TBtrans repeated 200 of our smaller ordered boundaries in PBEsol, on the same structures and by the same formula. Of those, 95 had a guest, and 183 were drawn at random. It gave no result on 2 more. Our DFT code's whole resistance differed from SIESTA's by a median 1.3%, and by at most 20%.", "lab_check": "This method missed its lab check. As a share of what measured polycrystals show for each boundary crossed, which is itself uncertain by up to twofold, the median resistance of clean coincidence boundaries was about 90% in Al, 20% in Cu and 20% in Ni. Against less certain measurements it was about 50% in Au and 80% in Mo. Aluminium's coherent twin resisted 9 times as much as in its one measurement, in each of two programs. Earlier studies by this method missed too, as real boundaries in bulk metals resisted more than the calculated ones.", "results": {"r²SCAN": {"specific_resistance_fOhm_m2": 0.475, "conductance_per_fOhm_m2": 1.033, "perfect_crystal's_ballistic_conductance_per_fOhm_m2": 2.03, "percent_of_channels_reflected": 49.1, "program's_estimate_of_the_k_sum's_error_in_the_conductance_percent": 0.7}, "PBEsol": {"specific_resistance_fOhm_m2": 0.462, "conductance_per_fOhm_m2": 1.052, "perfect_crystal's_ballistic_conductance_per_fOhm_m2": 2.04, "percent_of_channels_reflected": 48.5, "program's_estimate_of_the_k_sum's_error_in_the_conductance_percent": 0.7}, "LAK": {"specific_resistance_fOhm_m2": 0.504, "conductance_per_fOhm_m2": 0.9955, "perfect_crystal's_ballistic_conductance_per_fOhm_m2": 2.0, "percent_of_channels_reflected": 50.2, "program's_estimate_of_the_k_sum's_error_in_the_conductance_percent": 0.7}, "PBEsol+SOC": {"specific_resistance_fOhm_m2": 0.497, "conductance_per_fOhm_m2": 0.9869, "perfect_crystal's_ballistic_conductance_per_fOhm_m2": 1.94, "percent_of_channels_reflected": 49.0, "program's_estimate_of_the_k_sum's_error_in_the_conductance_percent": 0.8}}, "range_across_methods_as_percent_of_their_mean": 8.7, "resistivity_that_one_such_boundary_across_a_line_every_10_nm_would_add_uOhm_cm": {"r²SCAN": 4.75, "PBEsol": 4.62, "LAK": 5.04, "PBEsol+SOC": 4.97}, "copper_calculated_likewise": {"boundary": "Σ75 (7-51)[11-2] symmetric tilt boundary", "specific_resistance_fOhm_m2": {"r²SCAN": 0.0891, "PBEsol": 0.0888, "LAK": 0.0923}, "this_boundary's_over_that": {"r²SCAN": 5.3, "PBEsol": 5.2, "LAK": 5.5}}, "the_boundary": {"about": "In r²SCAN, for the clean boundary in the periodic bicrystal. A bond joins atoms within 3.28 Å. An atom is disturbed if its neighbours lie, as a root mean square, over a tenth of the shortest bond from their places in either grain.", "lattice_constants_A": [3.845, 3.845, 3.845], "energy_J_m2": 1.757, "excess_volume_A3_per_A2": 0.35, "repeat's_area_A2": 32.0, "the_boundary's_plane_is": "a glide plane", "disturbed_atoms_per_nm2": 31.2, "net_bonds_missing_per_nm2": 21.9, "shortest_distances_A": {"bicrystal": {"Ir–Ir": 2.5}, "bulk": {"Ir–Ir": 2.72}}}, "its_electrons": {"method": "r²SCAN", "percent_reflected_at_0.15_eV_below_the_Fermi_level_at_it_and_0.15_eV_above": [49, 49, 49], "least_and_most_Bader_charge_e": {"between_the_crystals": {"Ir": [-0.04, 0.05]}, "in_the_lower_crystal": {"Ir": 0.0}}}, "structure": {"repeat_in_the_plane_A": [[4.7091, 0.0, 0.0], [-2.3546, 6.797, 0.0]], "lower_crystal": {"fills_the_heights_below_A": 2.837, "vectors_A": [[-4.7091, 0.0, 0.0], [-2.3546, -6.797, 0.0], [1.5697, 2.175, 0.444]], "atoms_A": [["Ir", 0.0, 3.399, 6.167]]}, "atoms_between_A": [["Ir", 3.137, 1.772, 3.062], ["Ir", 0.003, 3.939, 3.506], ["Ir", 1.567, 6.124, 3.936], ["Ir", 0.782, 1.496, 4.409], ["Ir", 2.357, 3.669, 4.837], ["Ir", -0.789, 5.847, 5.245], ["Ir", 3.135, 1.222, 5.738], ["Ir", 0.001, 3.398, 6.178], ["Ir", 1.569, 5.576, 6.575], ["Ir", 0.778, 0.956, 7.064], ["Ir", 2.362, 3.117, 7.531], ["Ir", -0.792, 5.325, 7.882], ["Ir", 3.132, 0.684, 8.418], ["Ir", 0.009, 2.833, 8.853], ["Ir", 1.553, 5.07, 9.203], ["Ir", 0.786, 0.391, 9.76], ["Ir", 2.364, 2.531, 10.211], ["Ir", -0.795, 4.772, 10.465], ["Ir", 3.131, 0.124, 11.1], ["Ir", 0.058, 2.165, 11.699], ["Ir", 1.536, 4.473, 11.728], ["Ir", -0.819, 4.473, 12.942], ["Ir", 2.413, 2.165, 12.97], ["Ir", 0.776, 0.124, 13.57], ["Ir", 1.56, 4.772, 14.205], ["Ir", 0.01, 2.531, 14.458], ["Ir", 3.141, 0.391, 14.909], ["Ir", -0.801, 5.07, 15.466], ["Ir", 2.363, 2.833, 15.816], ["Ir", 0.778, 0.684, 16.251], ["Ir", 1.563, 5.325, 16.788], ["Ir", 0.008, 3.117, 17.139], ["Ir", 3.133, 0.956, 17.605], ["Ir", -0.785, 5.576, 18.095], ["Ir", 2.356, 3.398, 18.492], ["Ir", 0.781, 1.222, 18.932], ["Ir", 1.566, 5.847, 19.424], ["Ir", 0.002, 3.669, 19.833], ["Ir", 3.137, 1.496, 20.26], ["Ir", -0.787, 6.124, 20.733], ["Ir", 2.358, 3.939, 21.163], ["Ir", 0.782, 1.772, 21.608]], "upper_crystal": {"fills_the_heights_above_A": 21.832, "vectors_A": [[4.7091, 0.0, 0.0], [2.3546, 6.797, 0.0], [-1.5697, -2.175, 0.444]], "atoms_A": [["Ir", 2.355, 3.399, 18.502]]}}, "run_times": ["r²SCAN relaxation between two leads, in our DFT code (74 atoms): 13 s on one H200.", "r²SCAN transmission in our DFT code (110 atoms): 343 s on one H200.", "PBEsol transmission in our DFT code (110 atoms): 203 s on one H100.", "LAK transmission in our DFT code (110 atoms): 371 s on one H200.", "PBEsol+SOC transmission in our DFT code (110 atoms): 3,425 s on one H200."]}